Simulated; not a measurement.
{"formula": "BaIn", "space_group": "Cmmm", "property": "orbital make-up of the electronic states", "method": {"name": "r²SCAN, with Löwdin's projections of the states", "program": "our DFT code", "known_error": "In our tests on 61 crystals, our DFT code and VASP agreed within 0.05 eV on a centre and 1 point on a share nine times in ten, but another choice of orbitals often changes a share by 10 to 60% of itself, and typically moves a centre by 0.1 eV, or by 0.3 for an early metal's d and 0.7 for a metal's p."}, "notes": ["Our DFT code projects the states on free atoms' orbitals, made orthogonal by Löwdin's method, and our own script averages over energy, so counts and shares are approximate.", "A shell's centre is the mean energy of the middle 80% of its filled states, over all its element's atoms, and its marks are the means around their 10% and 90% points. Its count includes its share of the bonds, so a formally empty shell has one too.", "Energies are from the Fermi level, and states are counted down to −17 eV. A shell may have gaps between its marks, so its centre is a mean and needn't be a level. Weight in a distant band can pull a mark far out, and the centre too.", "Densities of states are of both spins, and are converged to about 5%, except beside narrow peaks and in dips. Those at the Fermi level are averaged over about 0.1 eV, so beside a steep edge they take in its tail.", "The rest of the states lies in shells that aren't named, such as most elements' outer s, or in no orbital, as between the atoms. Most metals' empty p shells aren't projected on, so their neighbours' counts and shares take in part of that weight.", "The empty d shell of Ba is projected on for the shares, and not for the counts.", "The d shell of Ba is wide enough to take in part of the neighbours' states, so its weight at the Fermi level can be too high.", "These states are calculated without spin–orbit coupling, which would split Ba 5p and In 5p."], "structure": {"cell": {"a": 8.129, "b": 9.063, "c": 4.101}, "sites": [["Ba", "4i", 0, 0.2121, 0], ["In", "4h", 0.3095, 0, 0.5]], "relaxed_in": "r²SCAN", "starting_structure": "a calculated one from the Alexandria database"}, "values": {"filled_shells": {"Ba 5p": {"electrons_per_atom": 6.0, "centre_eV": -14.09, "lower_mark_eV": -14.5, "upper_mark_eV": -13.8}, "In 5s": {"electrons_per_atom": 1.6, "centre_eV": -4.97, "lower_mark_eV": -6.1, "upper_mark_eV": -3.2}, "In 5p": {"electrons_per_atom": 2.7, "centre_eV": -1.13, "lower_mark_eV": -5.4, "upper_mark_eV": -0.2}}, "states_at_the_fermi_level_per_eV_per_atom": 0.6, "mean_states_per_eV_per_atom_in_ranges_from_the_fermi_level": {"−1.5 to 0 eV": 0.89, "−0.3 to 0 eV": 0.7, "0 to 0.3 eV": 0.58, "0 to 1.5 eV": 0.63}, "shares_at_the_fermi_level_percent": {"In 5p": 57, "Ba 5d": 35, "In 5s": 2, "the rest": 6}, "states_at_the_fermi_level_per_eV_per_atom_of_its_element": {"Ba 5d": 0.42, "In 5s": 0.028, "In 5p": 0.68}}, "ground_state": {"method": "r²SCAN", "program": "our DFT code", "energy_above_hull_meV_per_atom": 28, "magnetic_order": "none"}, "notes_on_the_results": {"notes": ["Within 1.5 eV of the Fermi level the density of states, per eV and atom and averaged over about 0.1 eV, is highest (1.21) at −1.00 eV. It stays above half of that from −1.38 to −0.03 eV. Within 1.5 eV of the Fermi level it is lowest (0.46) at the lower end of that range.", "The remaining notes are on the crystal's structure and ground state.", "The crystal lies 28 meV per atom above another structure of this formula, one from the Materials Project in space group Cmcm."]}, "run_times": {"this_property": ["Our DFT code, r²SCAN single point with density of states, 2 runs (4 atoms, 324 k-points, 1,936-point k-mesh for the density of states): 41 s each on 4 vCPUs (AMD EPYC).", "Of these, the runs added for the analysis of the shells (methods run: r²SCAN) used 2.7 vCPU-minutes.", "Of these, the runs added for the analysis of the Fermi level (methods run: r²SCAN) used 2.7 vCPU-minutes.", "A calculation may also rest on runs that weren't added for it."]}}